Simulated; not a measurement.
{"formula": "C11H8IN3O", "space_group": "P-1", "property": "band gap", "method": {"name": "HSE06, without phonons or spin–orbit coupling, but for the values that name the coupling", "program": "dft", "known_error": ""}, "notes": ["HSE06's band edges were sought on its k-mesh, at points where the ground state's bands lie at or near their edges, and where its own levels pointed to a narrower gap. So a place that symmetry doesn't fix is usually taken from those bands, and is only rough.", "The change that spin–orbit coupling makes to the gap is from HSE06 made self-consistent with it.", "Coordinates of k are in the reciprocal axes of the conventional cell."], "structure": {"cell": {"a": 5.887, "b": 7.419, "c": 12.852, "alpha": 80.42, "beta": 84.88, "gamma": 68.51}, "sites": [["C", "2i", 0.0167, 0.0048, 0.2107], ["C", "2i", 0.0418, 0.518, 0.2202], ["C", "2i", 0.0856, 0.905, 0.3112], ["C", "2i", 0.0909, 0.1242, 0.6147], ["C", "2i", 0.17, 0.5919, 0.6441], ["C", "2i", 0.1694, 0.4006, 0.8382], ["C", "2i", 0.1799, 0.6998, 0.5356], ["C", "2i", 0.2269, 0.9237, 0.8158], ["C", "2i", 0.3365, 0.0468, 0.6416], ["C", "2i", 0.3814, 0.5105, 0.7027], ["C", "2i", 0.4045, 0.947, 0.7414], ["H", "2i", 0.1556, 0.0221, 0.1529], ["H", "2i", 0.1664, 0.3226, 0.9174], ["H", "2i", 0.176, 0.2583, 0.4702], ["H", "2i", 0.2125, 0.5315, 0.1875], ["H", "2i", 0.2755, 0.8463, 0.3309], ["H", "2i", 0.4045, 0.1127, 0.2395], ["H", "2i", 0.4737, 0.0688, 0.5842], ["H", "2i", 0.4495, 0.4751, 0.3311], ["O", "2i", 0.3692, 0.721, 0.4983], ["N", "2i", 0.0367, 0.2303, 0.5138], ["N", "2i", 0.0418, 0.4227, 0.3175], ["N", "2i", 0.3817, 0.4141, 0.7999], ["I", "2i", 0.3343, 0.7838, 0.9685]], "relaxed_in": "r²SCAN+rVV10", "starting_structure": "a measured one from the Crystallography Open Database"}, "values": {"band_gap_eV": 3.01, "gap_type": "indirect, but nearly direct", "valence_top_at": "near k = (0.41, −0.19, 0.03)", "conduction_bottom_at": "zone-boundary point k = (0, 0, 0.5)", "least_direct_gap_eV": 3.03, "least_direct_gap_at": "near k = (0.03, 0.18, 0.47)", "band_gap_with_spin_orbit_eV": 2.98, "gap_type_with_spin_orbit": "direct, or nearly so", "least_direct_gap_with_spin_orbit_eV": 2.98}, "ground_state": {"method": "r²SCAN+rVV10", "program": "dft", "energy_above_hull_meV_per_atom": 281, "band_gap_eV": 2.24, "band_gap_with_spin_orbit_eV": 2.21, "magnetic_order": "none"}, "notes_on_the_results": {"notes": ["The remaining notes are on the crystal's structure and ground state.", "Its volume ends 7% smaller than in the measured structure from which it began. The calculation leaves out thermal and zero-point expansion."]}, "run_times": {"this_property": ["HSE06 single point with band energies (48 atoms, 24 k-points, bands at 8 k-points): 21 s on 32 vCPUs (AMD EPYC).", "HSE06 single point with band energies (48 atoms, 12 k-points, bands at 5 k-points): 18 s on 16 vCPUs (AMD EPYC).", "HSE06+SOC single point with band energies (48 atoms, 12 k-points, bands at 5 k-points): 90 s on 32 vCPUs (AMD EPYC).", "Together these used 64 vCPU-minutes."]}}